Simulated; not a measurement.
{"series": "Core levels after adsorption of oxidants on bare Ir(111)", "what_changes": "the oxidant", "about": "These values are gathered from the members' own records, and the series may have further members that aren't given here. A pair of members is compared in the methods that have both. The methods disagree on it if two put it in opposite orders, each by more than any stated margin, and it's otherwise too close to tell if one is within that margin. Signs are counted likewise. A percentage is null where the mean size is within the margin. Agreement between methods doesn't show that they're right.", "quantities": [{"quantity": "O 1s binding energy from the Fermi level, in eV", "methods_and_checks": ["Plane-wave PAW DFT in VASP 6.6.1, as the difference of total energies with and without a core hole, corrected on a surface for the hole's periodic images. Each functional takes the same structure, which r²SCAN+rVV10 in our DFT code relaxed, mostly from a learned potential's proposal. Each element's binding energies are tied to one measured line, so the functionals' agreement on their size shows little, and it's their changes between members that test them. The runs have a frozen core, and on our test molecules r²SCAN's 2p shifts of Al, Si, P and S were on average 6 to 7% larger than all-electron PySCF's, by up to 0.6 eV, and some metals' were off by as large a share or more. A small shift whose initial- and final-state parts nearly cancel can be off by a larger one. A member with unlike atoms of an element gives the sort that its note names. Unless the quantity names an element, that atom can be of another element from one member to the next, as the one that binds comes first. Outside metals each face has its own zero, its vacuum level, so a change of binding energy between faces includes that of their potentials, and spectra wouldn't show it as it stands. Members can differ in their site and coverage, and their own records have the known errors."], "members": [{"member": "H2O", "note": "1s of O in H2O, bonded to 2 H, and to Ir of the surface", "r²SCAN": 533.13, "RPBE": 533.09, "PBEsol": 533.04}, {"member": "H2O2", "note": "1s of O in H2O2, bonded to H and O, and to Ir of the surface", "r²SCAN": 533.16, "RPBE": 533.07, "PBEsol": 533.13}, {"member": "O2", "note": "1s of O in O2, bonded to O, and to Ir of the surface", "r²SCAN": 530.69, "RPBE": 530.84, "PBEsol": 531.03}, {"member": "O3", "note": "1s of O in O3, bonded to O, and to Ir of the surface", "r²SCAN": 530.56, "RPBE": 530.6, "PBEsol": 530.76}, {"member": "N2O", "note": "1s of O in N2O, bonded to N, and to Ir of the surface", "r²SCAN": 530.33, "RPBE": 530.44, "PBEsol": 530.63}], "agreement": {"margin": 0.1, "all methods": {"on_each_member's_sign": {"agree": 5, "disagree": 0}, "on_each_pair's_order": {"agree": 9, "disagree": 0, "too_close_to_tell": 1}}, "RPBE against r²SCAN": {"on_each_member's_sign": {"agree": 5, "disagree": 0}, "on_each_pair's_order": {"agree": 9, "disagree": 0, "too_close_to_tell": 1}, "mean_difference": 0.034, "mean_absolute_difference_as_percent_of_the_mean_size": 0.0, "mean_absolute_difference_in_changes_between_members_as_percent_of_their_mean_size": 7.7}, "PBEsol against r²SCAN": {"on_each_member's_sign": {"agree": 5, "disagree": 0}, "on_each_pair's_order": {"agree": 9, "disagree": 0, "too_close_to_tell": 1}, "mean_difference": 0.144, "mean_absolute_difference_as_percent_of_the_mean_size": 0.0, "mean_absolute_difference_in_changes_between_members_as_percent_of_their_mean_size": 14.5}}}, {"quantity": "shift of the named atom's line from the free molecule's, in eV", "methods_and_checks": ["Plane-wave PAW DFT in VASP 6.6.1, as the difference of total energies with and without a core hole, corrected on a surface for the hole's periodic images. Each functional takes the same structure, which r²SCAN+rVV10 in our DFT code relaxed, mostly from a learned potential's proposal. Each element's binding energies are tied to one measured line, so the functionals' agreement on their size shows little, and it's their changes between members that test them. The runs have a frozen core, and on our test molecules r²SCAN's 2p shifts of Al, Si, P and S were on average 6 to 7% larger than all-electron PySCF's, by up to 0.6 eV, and some metals' were off by as large a share or more. A small shift whose initial- and final-state parts nearly cancel can be off by a larger one. A member with unlike atoms of an element gives the sort that its note names. Unless the quantity names an element, that atom can be of another element from one member to the next, as the one that binds comes first. Outside metals each face has its own zero, its vacuum level, so a change of binding energy between faces includes that of their potentials, and spectra wouldn't show it as it stands. Members can differ in their site and coverage, and their own records have the known errors."], "members": [{"member": "H2O", "note": "1s of O in H2O, bonded to 2 H, and to Ir of the surface; counted from free H2O's O bonded to 2 H", "r²SCAN": -1.21, "RPBE": -1.46, "PBEsol": -1.22}, {"member": "H2O2", "note": "1s of O in H2O2, bonded to H and O, and to Ir of the surface; counted from free H2O2's O bonded to H and O", "r²SCAN": -2.16, "RPBE": -2.43, "PBEsol": -2.19}, {"member": "O3", "note": "1s of O in O3, bonded to O, and to Ir of the surface; counted from free O3's O bonded to O", "r²SCAN": -5.62, "RPBE": -5.62, "PBEsol": -5.37}, {"member": "N2O", "note": "1s of O in N2O, bonded to N, and to Ir of the surface; counted from free N2O's O bonded to N", "r²SCAN": -5.91, "RPBE": -5.85, "PBEsol": -5.55}], "agreement": {"margin": 0.1, "all methods": {"on_each_member's_sign": {"agree": 4, "disagree": 0}, "on_each_pair's_order": {"agree": 6, "disagree": 0}}, "RPBE against r²SCAN": {"on_each_member's_sign": {"agree": 4, "disagree": 0}, "on_each_pair's_order": {"agree": 6, "disagree": 0}, "mean_difference": -0.115, "mean_absolute_difference_as_percent_of_the_mean_size": 3.9, "mean_absolute_difference_in_changes_between_members_as_percent_of_their_mean_size": 7.1}, "PBEsol against r²SCAN": {"on_each_member's_sign": {"agree": 4, "disagree": 0}, "on_each_pair's_order": {"agree": 6, "disagree": 0}, "mean_difference": 0.143, "mean_absolute_difference_as_percent_of_the_mean_size": 4.4, "mean_absolute_difference_in_changes_between_members_as_percent_of_their_mean_size": 8.1}}}, {"quantity": "shift from the substrate's own line, of a surface atom that the species has changed, in eV", "methods_and_checks": ["Plane-wave PAW DFT in VASP 6.6.1, as the difference of total energies with and without a core hole, corrected on a surface for the hole's periodic images. Each functional takes the same structure, which r²SCAN+rVV10 in our DFT code relaxed, mostly from a learned potential's proposal. Each element's binding energies are tied to one measured line, so the functionals' agreement on their size shows little, and it's their changes between members that test them. The runs have a frozen core, and on our test molecules r²SCAN's 2p shifts of Al, Si, P and S were on average 6 to 7% larger than all-electron PySCF's, by up to 0.6 eV, and some metals' were off by as large a share or more. A small shift whose initial- and final-state parts nearly cancel can be off by a larger one. A member with unlike atoms of an element gives the sort that its note names. Unless the quantity names an element, that atom can be of another element from one member to the next, as the one that binds comes first. Outside metals each face has its own zero, its vacuum level, so a change of binding energy between faces includes that of their potentials, and spectra wouldn't show it as it stands. Members can differ in their site and coverage, and their own records have the known errors."], "members": [{"member": "H2O", "note": "4f7/2 of surface Ir bonded to 9 Ir, and to O of the species", "r²SCAN": -0.17, "RPBE": -0.19, "PBEsol": -0.17}, {"member": "H2O2", "note": "4f7/2 of surface Ir bonded to 9 Ir, and to O of the species", "r²SCAN": -0.15, "RPBE": -0.16, "PBEsol": -0.14}, {"member": "O2", "note": "4f7/2 of surface Ir bonded to 9 Ir, and to O of the species", "r²SCAN": 0.03, "RPBE": 0.03, "PBEsol": 0.03}, {"member": "O3", "note": "4f7/2 of surface Ir bonded to 9 Ir, and to O of the species", "r²SCAN": 0.01, "RPBE": 0.01, "PBEsol": 0.02}, {"member": "N2O", "note": "4f7/2 of surface Ir bonded to 9 Ir, and to N of the species", "r²SCAN": -0.05, "RPBE": -0.04, "PBEsol": -0.03}], "agreement": {"margin": 0.1, "all methods": {"on_each_member's_sign": {"agree": 2, "disagree": 0, "too_close_to_tell": 3}, "on_each_pair's_order": {"agree": 5, "disagree": 0, "too_close_to_tell": 5}}, "RPBE against r²SCAN": {"on_each_member's_sign": {"agree": 2, "disagree": 0, "too_close_to_tell": 3}, "on_each_pair's_order": {"agree": 5, "disagree": 0, "too_close_to_tell": 5}, "mean_difference": -0.004, "mean_absolute_difference_as_percent_of_the_mean_size": null, "mean_absolute_difference_in_changes_between_members_as_percent_of_their_mean_size": 12.5}, "PBEsol against r²SCAN": {"on_each_member's_sign": {"agree": 2, "disagree": 0, "too_close_to_tell": 3}, "on_each_pair's_order": {"agree": 5, "disagree": 0, "too_close_to_tell": 5}, "mean_difference": 0.008, "mean_absolute_difference_as_percent_of_the_mean_size": null, "mean_absolute_difference_in_changes_between_members_as_percent_of_their_mean_size": 8.9}}}]}